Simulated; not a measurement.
{"formula": "SrIrF6", "space_group": "R-3", "property": "electronic permittivity and Born charges", "method": {"name": "HSE06 perturbation theory, with the ions held, on the structure from r²SCAN, in its magnetic order", "program": "dft", "known_error": "In our tests of HSE06 on 15 magnetic insulators, beside four in which it gave no value or didn't finish, the electronic permittivity was typically 6% from the measured one, and no crystal's mean error was much over 10%, except in two compounds of Eu, whose values were 20 and 51% too high, but no tested crystal had a moment on a 4d or 5d metal."}, "notes": ["The indices and the reflectance, at normal incidence, hold well below the gap and above the vibrations, and the polarisability is by Clausius and Mossotti's relation. A single permittivity is a mean over directions, and the single index and the reflectance follow from the mean electronic permittivity. The principal indices are listed lowest first, and the birefringence is their spread.", "Tensors have x along a and y in the plane of a and b, and a Born tensor is that of the atom at its site's listed position, with a row for each direction of the field.", "The structure's stability wasn't tested in HSE06.", "The values leave out spin–orbit coupling.", "The remaining notes are on the crystal's structure and ground state.", "With spin–orbit coupling a gap in r²SCAN is usually too narrow, so it needn't be nearer the real one than the gap without.", "The magnetic orders were compared without spin–orbit coupling, which is strong on Ir, and can change which is lowest.", "r²SCAN can choose the wrong magnetic order, or give one to a crystal that really has none."], "caution": "Some of these results are doubtful; see the notes after them.", "structure": {"cell": {"a": 5.365, "c": 15.367}, "sites": [["Sr", "3a", 0, 0, 0], ["Ir", "3b", 0, 0, 0.5], ["F", "18f", 0.0526, 0.3659, 0.2417]], "relaxed_in": "r²SCAN", "starting_structure": "a calculated one, made by putting other elements into a structure from the Materials Project or the Crystallography Open Database and relaxing it with the learned potential PET-OMat"}, "values": {"electronic_permittivity": 2.26, "refractive_index": 1.5, "principal_refractive_indices": [1.495, 1.495, 1.516], "birefringence": 0.021, "reflectance_below_the_gap": 0.04, "electronic_polarisability_Å3_per_formula_unit": 8.99, "electronic_permittivity_tensor": [[2.23, 0, 0], [0, 2.23, 0], [0, 0, 2.3]], "born_charges_e": [{"site": "Sr", "mean": 2.65, "tensor": [[2.55, -0.31, 0], [0.31, 2.55, 0], [0, 0, 2.84]]}, {"site": "Ir", "mean": 3.45, "tensor": [[3.38, 0.17, 0], [-0.17, 3.38, 0], [0, 0, 3.59]]}, {"site": "F", "mean": -1.02, "tensor": [[-0.9, -0.42, 0.48], [-0.47, -1.07, 0.58], [0.5, 0.53, -1.07]]}]}, "ground_state": {"method": "r²SCAN", "program": "dft", "energy_above_hull_meV_per_atom": 34, "magnetic_order": "ferromagnetic", "kind_of_order_is_decided_in_this_method": false}, "notes_on_the_results": {"notes": ["Where the gap without exact exchange is narrow or closed, as it is here, HSE06's electronic permittivity can be far off.", "The remaining notes are on the crystal's structure and ground state.", "The crystal lies 34 meV per atom above another structure of this formula, one built by analogy with a form of BaIrF₆, in space group P-1.", "The magnetic order is undecided, since the lowest states are too close to rank with confidence.", "The gap depends on the order: in r²SCAN and on the same k-points, another state, with opposed spins and no net moment, has a gap that is 0.09 eV wider.", "Without a U, the gap in r²SCAN of a compound with moments on an open d shell can be several times too narrow.", "Spin–orbit coupling takes the ground state's largest spin moment from 0.52 to 0.33 μB."]}, "run_times": {"this_property": ["HSE06 single point (8 atoms, 4×4×4 k-mesh, spin-polarised): 45 s on 16 vCPUs (Intel Xeon).", "HSE06 DFPT permittivity and Born charges with their ground state (8 atoms, 4×4×4 k-mesh, further k-points of its own for the field's response, spin-polarised): 2.5 min on 32 vCPUs (Intel Xeon).", "Together these used 94 vCPU-minutes."]}}